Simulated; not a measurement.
{"formula": "BaCaTe4", "space_group": "P4/nbm", "property": "point defect", "of": {"defect": "I on Te's site"}, "method": {"name": "HSE06 supercell at one k-point, with the atoms held where r²SCAN+rVV10 left them after a search in PBEsol, and corrected for its size", "program": "VASP 6.6.1, with our DFT code for the band gap and the permittivities, and pydefect 0.10.1 for the correction", "known_error": "Twenty donors' levels were 0.13 eV from measured ones on average, but the eight deeper than 0.1 eV were 0.3 off and the worst 1.2."}, "notes": ["Charges from +1 to −1 were calculated, in a supercell of 48 atoms whose images lie 13.0 Å apart. There, at one mean-value k-point, away from Γ, VASP relaxed eleven defect structures with PBEsol, and then, with r²SCAN+rVV10, the best at each charge that the defect held. A relaxation stops, often at its first step in the second functional, once it is predicted to gain under 4 meV more in the first or 8 meV in the second, and that gain is counted. One that runs out of steps may have up to 50 meV left. The size correction (after Kumagai and Oba) uses a static permittivity of 10.6 to 14.0 by axis.", "Only the nearest neighbours are listed, so longer bonds may be left out."], "caution": "Some of these results are doubtful; see the notes after them.", "structure": {"origin_choice": 2, "cell": {"a": 7.005, "c": 8.461}, "sites": [["Ba", "2a", 0.25, 0.25, 0], ["Ca", "2b", 0.25, 0.25, 0.5], ["Te", "8m", 0.1091, 0.8909, 0.2734]], "relaxed_in": "r²SCAN+rVV10", "starting_structure": "a calculated one from the Alexandria database"}, "values": {"host_band_gap_eV": 0.85, "stable_charges": [1, 0, -1], "transition_levels": [{"charges": "+1/0", "above_valence_band_eV": 0.06, "below_conduction_band_eV": 0.79}, {"charges": "0/-1", "above_valence_band_eV": 0.35, "below_conduction_band_eV": 0.51}]}, "ground_state": {"method": "r²SCAN+rVV10", "program": "our DFT code", "energy_above_hull_meV_per_atom": 34, "magnetic_order": "none"}, "notes_on_the_results": {"notes": ["VASP then ran HSE06 on three of the defect's structures and on the perfect cell, with the atoms held. Those are the states that were stable in r²SCAN or might become so, and the hybrid hasn't tested any other charge. The valence-band top is the perfect cell's highest level, moved by r²SCAN's step from its k-point to the true top, and the gap of 0.9 eV is HSE06's by our DFT code. These values leave out spin–orbit coupling, which narrows the ground state's gap by 0.05 eV.", "As the Fermi level rises through the gap, the defect's charge goes from +1 to 0, then −1. (+1/0) lies 0.06 eV above the valence-band top and 0.79 eV below the conduction-band bottom. (0/−1) lies 0.35 eV above the valence-band top and 0.51 eV below the conduction-band bottom.", "Counting from the valence-band top, the study from r²SCAN+rVV10's energies, in the same gap, has (0/−1) at 0.32 eV.", "At a charge of +1, it has 2 Te at 3.18 to 3.68 Å, 2 Ca at 3.38 to 3.40 Å and 2 Ba at 3.58 Å, where Te had 2 Te at 2.79 to 3.82 Å, 2 Ca at 3.31 Å and 2 Ba at 3.56 Å. At a charge of 0, with one unpaired electron and 56% of the atoms' spin on one Te, it has 5 Te at 3.27 to 3.88 Å, 2 Ca at 3.31 Å and 2 Ba at 3.54 Å, where Te had 5 Te at 2.79 to 3.82 Å, 2 Ca at 3.31 Å and 2 Ba at 3.56 Å. At a charge of −1, it has 2 Ca at 3.18 to 3.23 Å, 2 Ba at 3.45 to 3.49 Å and 4 Te at 3.48 to 3.80 Å, where Te had 4 Te at 2.79 to 3.82 Å, 2 Ca at 3.31 Å and 2 Ba at 3.56 Å, and lies 0.4 Å off the site.", "The level (+1/0) lies so near the valence-band top that the charge +1 may not be stable.", "The remaining notes are on the crystal's structure and ground state.", "In r²SCAN+rVV10, a gap as narrow as this crystal's is often half the real one, or less."]}, "run_times": {"this_property": ["Our DFT code, r²SCAN single point, 2 runs (12 atoms): 8 s (36 k-points) and 15 s (96 k-points) on 4 vCPUs.", "Our DFT code, r²SCAN single point with band energies, 3 runs (12 atoms): from 11 s (54 k-points, bands at 4 k-points) to 2.0 min (64 k-points, bands at 39 k-points) on 4 vCPUs, summing to 2.4 min.", "Our DFT code, HSE06 single point with band energies (12 atoms, 32 k-points, bands at 1 k-point): 91 s on 16 vCPUs (Intel Xeon 6975P-C).", "Our DFT code, r²SCAN DFPT Γ-point phonons, permittivity and Born charges with their ground state (12 atoms, 64 k-points, further k-points of its own for the field's response): 81 s on 16 vCPUs (AMD EPYC).", "pydefect, finite-size charge corrections, 12 runs: 2 to 3 s each on 4 vCPUs (AMD EPYC), summing to 33 s.", "Its runs, timed or not, include those on the perfect crystal, and the semilocal search for the defect's structures."]}}